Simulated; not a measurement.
{"formula": "BaLaPdS3", "space_group": "Cmcm", "property": "relaxed structure and formation energy", "method": {"name": "r²SCAN+rVV10", "program": "dft"}, "notes": ["A learned potential took the relaxation's first steps, and DFT finished it. No distortion of lower symmetry was looked for, except any that an order of spins or orbitals brings, so the crystal may be unstable against one.", "The hull is built from a list of measured and predicted phases of these elements, in the same method. Most of those were relaxed by a learned potential and then loosely by DFT, which in a few left the potential's cell as it was.", "In our tests the cohesive energies of 22 transition metals missed by 0.4 eV per atom on average, and a compound carries its elements' errors in proportion.", "The states at the Fermi level are averaged over about 0.1 eV.", "A label such as S1 counts that element's sites, in the structure's order.", "Our list of phases has no other structure of this formula, so none was compared."], "caution": "Some of these results are doubtful; see the notes after them.", "structure": {"cell": {"a": 4.109, "b": 13.612, "c": 10.742}, "sites": [["Ba", "4c", 0, 0.2528, 0.25], ["La", "4a", 0, 0, 0], ["Pd", "4c", 0, 0.521, 0.25], ["S", "4c", 0, 0.9272, 0.25], ["S", "8f", 0, 0.3599, 0.5709]], "relaxed_in": "r²SCAN+rVV10", "before_relaxation": {"source": "a calculated one from the Alexandria database", "space_group": "Cmcm", "cell": {"a": 4.141, "b": 13.877, "c": 10.776}, "sites": [["Ba", "4c", 0, 0.2511, 0.25], ["La", "4a", 0, 0, 0], ["Pd", "4c", 0, 0.5192, 0.25], ["S", "4c", 0, 0.9243, 0.25], ["S", "8f", 0, 0.3633, 0.5724]]}}, "values": {"formation_energy_eV_per_atom": -1.877, "energy_above_hull_meV_per_atom": 95, "cohesive_energy_eV_per_atom": 5.23, "band_gap_eV": 0.0, "states_at_fermi_level_per_eV_per_atom": 0.72, "unenhanced_sommerfeld_coefficient_mJ_per_K2_per_mol_of_atoms": 1.7, "density_g_per_cm3": 5.29, "volume_Å3_per_atom": 25.04, "magnetic_order": "none", "kind_of_order_is_decided_in_this_method": false, "list_of_orders": [{"order": "parallel spins (0.4 μB on Pd)", "energy_meV_per_magnetic_atom": 0}, {"order": "spins opposed in all of the Pd–Pd pairs at 7.16 Å (0.3 μB on Pd)", "energy_meV_per_magnetic_atom": 1.7}, {"order": "no moments", "energy_meV_per_magnetic_atom": 6.2}], "dimensions_of_bonding": 3, "is_polar": false, "nearest_neighbours_Å": {"Pd–S": 2.42, "La–S": 2.86, "Ba–S": 3.14}, "neighbours": {"Ba": "8 S (2 at 3.14, 4 at 3.21 and 2 at 3.74 Å) and 1 Pd at 3.65 Å [1 more S at 4.43 Å]", "La": "6 S (2 at 2.86 and 4 at 2.91 Å) and 4 Pd at 3.39 Å [LaS₆ octahedron]", "Pd": "4 S (2 at 2.42 and 2 at 2.52 Å) and 4 La at 3.39 Å [PdS₄ tetrahedron, angles 100 to 116°]", "S1": "2 Pd at 2.42 Å (116° apart), 2 La at 2.86 Å and 2 Ba at 3.14 Å", "S2": "1 Pd at 2.52 Å, 2 La at 2.91 Å and 3 Ba (2 at 3.21 and 1 at 3.74 Å)"}, "lowest_mixture_of_other_formulas": [{"formula": "BaLa2S4", "space_group": "Pnma", "share_of_atoms": 0.5, "formation_energy_eV_per_atom": -2.527, "structure_is_by_analogy": true}, {"formula": "BaS", "space_group": "Fm-3m", "share_of_atoms": 0.191, "formation_energy_eV_per_atom": -2.448, "structure_is_from": "the Materials Project"}, {"formula": "LaPd3S4", "space_group": "Pm-3n", "share_of_atoms": 0.191, "formation_energy_eV_per_atom": -1.129, "structure_is_from": "the Materials Project"}, {"formula": "Pd4S", "space_group": "P-42_1c", "share_of_atoms": 0.119, "formation_energy_eV_per_atom": -0.228, "structure_is_from": "the Materials Project"}], "energy_above_that_mixture_meV_per_atom": 95}, "notes_on_the_results": {"notes": ["Through its 8 S, Ba shares faces with 2 Ba, edges with 4 Ba, 6 La and 3 Pd, and corners with 4 La and 4 Pd. Through its 6 S, La shares edges with 6 Ba, 2 La and 4 Pd, and corners with 4 Ba and 2 La (La–S–La 139°). Through its 4 S, Pd shares edges with 3 Ba and 4 La, and corners with 4 Ba and 2 Pd (Pd–S–Pd 116°).", "The formation energy is relative to bcc Ba, double hcp La, fcc Pd (ferromagnetic in r²SCAN+rVV10, unlike the real metal; the moments lower that metal by about 10 meV per Pd atom) and orthorhombic S₈.", "The magnetic order is undecided, since the lowest states are too close to rank with confidence. One of them has a net moment of 0.8 μB per formula unit, and the values are for another.", "This is the lowest state found from ten collinear starts. The list's distances and energies, per Pd, are from rougher runs with fewer k-points, on the structure relaxed from parallel spins. With the two compared states relaxed and with the full k-points, this state lies 2.5 meV per Pd below parallel spins."], "on_the_method": {"known_error": "On compounds with a large volume per atom in our tests, it missed measured formation enthalpies by 0.06 eV per atom and volumes by 1.7% on average. Its competing phases and elements may have used any of our builds. Put on one zero, their energies agreed within 0.13 meV per atom in nine of ten, but about one magnetic run in fifty ended in another state."}}, "run_times": {"relaxation_and_ground_state": ["The learned potential PET-MAD, first guess at the structure, which DFT may not use (12 atoms): 17 s on 4 vCPUs (Intel Xeon).", "r²SCAN+rVV10 single point, 2 runs (12 atoms): 19 s (120 k-points, light settings) and 30 s (48 k-points, spin-polarised) on 4 vCPUs (Intel Xeon).", "r²SCAN+rVV10 single point, 16 runs: from 7 s (12 atoms, 144 k-points, spin-polarised, light settings) to 39 s (24 atoms, 144 k-points, spin-polarised) on 16 vCPUs, summing to 5.0 min.", "r²SCAN+rVV10 relaxation, 2 runs (12 atoms, 144 k-points, 6 steps): 14 s (spin-polarised) and 15 s on 16 vCPUs.", "r²SCAN+rVV10 single point (12 atoms, 120 k-points, spin-polarised, light settings): 62 s on 16 vCPUs (Intel Xeon).", "r²SCAN+rVV10 single point with band energies (12 atoms, 180 k-points, bands at 160 k-points): 42 s on 16 vCPUs (Intel Xeon).", "Together these used 2.0 vCPU-hours."]}}